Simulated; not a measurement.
{"material": "amorphous SiO₂/largely crystalline HfO₂ with an oxide layer of 75% Ga and 25% Y", "family": "dipole layers between amorphous silica and largely crystalline hafnia", "design": {"dopant": "Ga", "codopant": "Y", "share": 25}, "added_cations_1e14_per_cm2": {"Ga": 5.44, "Y": 1.81}, "method": "Learned potentials made this structure. NEP89 quenched the two films, and PET-MAD relaxed them, and then, with every mass set to 25 u, melted the middle of the stack at 5000 K, held it at 3200 K for 4.5 ps, cooled it to 1400 K in 9 ps and then to 100 K, and relaxed it. r²SCAN in our DFT code at 500 eV (PAW, Γ point, dipole correction) then relaxed it for up to 12 steps, towards 0.12 eV/Å. Atoms tagged 0 stayed where the potentials put them, and those tagged 2 moved as one body. The undoped stacks' and crystalline oxides' values were calculated beforehand in our DFT code, with the same PAW files. A threshold shift is the vacuum step of a blank, which is the same stack with a layer of HfO₂, less this stack's.", "check_against_measurements": {"summary": "This method missed its check against measured shifts twice. At first, against the stack with no layer, only three of La, Al, Y, Mg and Sc had the right sign, where four were asked. The blank was brought in after that, and Ti, Ta, Sr and three lanthanides were tried, the last with Y standing in for them in the melt. Differences between layers were then 0.32 V off (root mean square), where 0.25 was allowed and predicting no change gives 0.44. Against the blank, ten of the 11 shifts were too negative, and two of the three measured as positive weren't reproduced. The most negative shift was about twice the largest reported for it, and for the four new elements with negative measured shifts, differences were no better than predicting none. So the check supports a large change's direction, and not its size. Most measured doses are unknown, and two values are inferred from abstracts. The other elements, and the gap, thickness and energy, are unchecked.", "properties": {"threshold shift": {"bar": "missed, with differences between layers 0.32 V off, where 0.25 was allowed and predicting no change gives 0.44, and two of three measured positive shifts not reproduced", "least_change_taken_as_resolved": "0.75 V"}}}, "limits": "There is no silicon channel, gate metal or fixed charge, and the layer was put at the interface by hand. The potentials have no explicit long-range electrostatics. PET-MAD's energies favour large dipoles more than r²SCAN's do, so it probably exaggerates differences between layers. The slab's free faces can set its gap. The melt's height is fixed by an assumed volume for each oxide, which the added thickness mostly repeats.", "zero_of_the_shifts": "The blank only adds HfO₂ to HfO₂, which should shift nothing, yet its vacuum step lies 0.26 ± 0.05 V from that of the stack with no layer, for an unknown cause. So the zero of these shifts is unsure by about that much, and those from the blank were mostly more negative than the measured ones. This layer's mean shift is negative from the blank and positive from the stack with no layer, so the calculation doesn't show which way it moves a threshold.", "cells": 128, "threshold_shift_V": {"mean": -0.03, "standard_error": 0.063}, "added_thickness_angstrom": {"mean": 2.205, "standard_error": 0.022}, "slab_gap_r2SCAN_plus_HSE06_opening_eV": {"mean": 4.943, "standard_error": 0.037}, "energy_per_cation_from_crystalline_oxide_eV": {"mean": 0.161, "standard_error": 0.027}, "single_cells_shifts_V": [1.14, -0.2, -0.15, -0.48, -1.03, -1.57, -0.65, -0.44, -0.06, -0.71, -1.11, 0.34, 0.49, -0.34, -0.72, 0.3, 0.37, -0.51, -0.19, 1.2, -1.91, 0.98, -0.22, 0.56, -0.32, -0.16, -0.68, -1.35, -0.28, 0.73, -0.1, -0.67, -0.04, -0.49, 0.57, -1.31, -1.05, 0.08, -0.82, 0.87, -0.71, -0.16, -0.01, -0.08, 0.04, 1.37, 0.44, 0.9, -0.39, 0.75, -0.26, -1.45, 1.17, 0.51, -0.08, -0.11, -0.01, 1.12, -0.09, -0.3, 0.69, -0.15, 1.08, 1.43, 0.62, -0.48, -0.38, 0.68, 0.14, 0.08, -0.27, -0.64, 0.81, 0.33, -0.54, -0.62, -0.76, -0.06, -0.61, 0.08, -0.32, -0.01, -0.27, 0.69, 0.12, -0.21, 0.83, 0.79, -0.54, -0.42, -0.13, 0.24, 0.05, 1.6, 1.56, 1.24, 0.56, 1.02, -0.22, -0.51, -0.99, -0.28, 0.15, -0.28, 1.43, -1.26, -0.85, -0.32, 0.19, -0.5, -0.62, -1.22, -0.08, 0.06, 0.49, 0.29, 0.58, -0.07, 0.01, -0.15, 0.74, -0.01, 0.76, 0.73, -0.95, 0.25, -1.37, -0.87], "report": "Means over 128 cells, each ± its standard error. Learned potentials melted, quenched and relaxed them, and r²SCAN relaxed their middles further.\nThreshold shift from the blank: −0.03 ± 0.06 V. Single cells scatter by 0.72 V, with quartiles of −0.49, −0.09 and +0.50 V.\nThat is a dipole of −0.01 ± 0.02 D for each added cation, counted positive where the hafnia's side is positive.\nFrom the stack with no layer, the shift would be +0.23 ± 0.08 V. The check against measurements didn't settle which zero is better. The two zeros give opposite signs here.\nFormal ionic charges on the same atoms, with no electronic screening, would give −0.34 ± 0.27 V from the blank.\nIn 4 of the cells, HSE06 at fixed atoms moves the shift by −0.00 ± 0.01 V. That isn't included.\nNo measured shift was compared for Ga.\nMeasured with Y alone, in other stacks: −0.14 V for 0.1 nm of its oxide, and −0.22 V for 0.7 nm (Zheng et al., IEEE Transactions on Electron Devices, 2022).\nGa: effective coordination number 4.1, with Ga–O bonds of 1.87 Å. Of its oxygens, 38% also bind Si and 58% Hf. Its depths have a standard deviation of 1.9 Å.\nY: effective coordination number 5.0, with Y–O bonds of 2.25 Å. Of its oxygens, 41% also bind Si and 57% Hf. Its depths have a standard deviation of 1.7 Å.\nAgainst the stack with no layer, Si–O–Si bridges change by −2.2 ± 0.2 a cell, and oxygens on just one Si by +4.4 ± 0.4. Against the blank, whose HfO₂ itself opens about two bridges, they change by −0.1 ± 0.2 and +0.3 ± 0.4.\nThickness added to the stack with no layer: +2.21 ± 0.02 Å. The melt was held 2.20 Å taller, by an assumed 30.4 Å³ for each added cation with its oxygen, so this thickness mostly repeats an input.\nGap of the whole slab: 4.94 ± 0.04 eV, against 5.09 in the blank. It is r²SCAN's mean of 3.88 eV, plus the 1.06 eV that HSE06 adds in 4 of the cells.\nIn r²SCAN the highest filled state lies 95% on O, with 28% in the two unmelted outer layers. In r²SCAN the lowest empty state lies 51% on O, 30% on Hf, 14% on Ga, with 33% in the two unmelted outer layers. A state's shares are as our DFT code divides it among the atoms, and another division would give other shares.\nEnergy to take in a cation from Ga₂O₃ (space group 12, relaxed in r²SCAN in VASP) and Y₂O₃ (space group 206, relaxed in r²SCAN in VASP): +0.16 ± 0.03 eV. It includes what the fast quench leaves in the glass.\nr²SCAN's root mean square force on the melted atoms was 0.16 eV/Å before it relaxed them. The largest force left in a cell has a median of 0.09 eV/Å, and is at most 2.55.", "run_times": ["melt and quench of 2 cells with the learned potential PET-MAD, 64 runs (164 atoms): 2,656 to 9,174 s each on 4 vCPUs (AMD EPYC, Intel Xeon).", "r²SCAN relaxation in our DFT code, 128 runs (164 atoms): 116 to 869 s each on 16 vCPUs (AMD EPYC, Intel Xeon).", "HSE06 single point in our DFT code, 4 runs (164 atoms): 796 to 1,583 s each on 16 vCPUs (Intel Xeon)."]}